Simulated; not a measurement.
{"material": "amorphous Al₀.₅Zr₀.₅O₁.₂₇N₀.₃₂ on monolayer MoSe₂", "family": "amorphous insulators on monolayer channels", "design": {"channel": "MoSe2", "host": "Zr", "guest": "Al", "share": 0.5, "nitrogen": 0.2}, "what": "one cell of amorphous Al₀.₅Zr₀.₅O₁.₂₇N₀.₃₂", "formula": "Al22Zr22N14O56", "method": "Quenched from the melt with the learned potential PET-MAD, which also gave the vibrations, and relaxed with its cell in r²SCAN (our DFT code). The gap with vibrations is from one snapshot, so its difference from the gap at rest is noisy. A gap is at Γ. It passes over one filled level for every 20 anions, and up to as many empty ones that are spread over fewer than ten atoms. The optical permittivity is from r²SCAN in VASP.", "check_against_measurements": {"summary": "This method failed its check, against 20 barriers for holes by photoemission on MoS₂ and WS₂ of one or more layers. A change of insulator was 1.31 eV off (root mean square), where 0.5 was allowed and predicting no change gives 1.28. The values were 1.0 eV off, and the worst, one each of TiO₂ and ZnO, 2.5 eV. Three changes of channel on silica were 0.95 eV off, against 0.57. Six conduction edges by internal photoemission were from 0.4 eV too low to 1.4 eV too high. These figures are from before hydrogen was tethered to the anions in the melt. The channel's gap, which the barrier for electrons subtracts, is unchecked, as are the density, the permittivity and the bonds.", "properties": {}}, "caveats": ["By our own rule, a cell is partly crystallised if its cations' strongest Bragg peak is over half a perfect crystal's. Glassy ones have 0.15 to 0.4 of it, and some lie between.", "The hybrid's gaps of these glasses can miss those of real films by about 2 eV either way. Silica's is 9.9 eV against a measured 8.9 (Afanas'ev and Stesmans, 2000)."], "quench_ps": 13.8, "partly_crystallised": false, "density_g_cm3": 4.284, "optical_permittivity_zz": 4.141, "gap_ev": {"r2scan": 3.5, "hse06": 4.341, "dielectric_dependent_pbe0": 5.025, "dielectric_dependent_pbe0_with_vibrations": 4.914}, "cations": {"Al": {"anions_around": 4.318, "median_bond_angstrom": 1.805}, "Zr": {"anions_around": 6.227, "median_bond_angstrom": 2.159}}, "largest_force_left_ev_angstrom": 0.036, "structure_from_learned_potential": {"lattice_angstrom": [[11.273, 0.0, 0.0], [0.0, 11.273, 0.0], [0.0, 0.0, 11.273]], "sites_fractional": [["O", 0.4157, 0.2462, 0.5986], ["O", 0.7858, 0.6738, 0.9501], ["O", 0.1349, 0.3005, 0.1755], ["Al", 0.5191, 0.132, 0.6521], ["O", 0.1376, 0.4569, 0.899], ["Zr", 0.6194, 0.0094, 0.893], ["Al", 0.6595, 0.7595, 0.9584], ["O", 0.6662, 0.8681, 0.5662], ["Zr", 0.4965, 0.302, 0.4334], ["Zr", 0.6183, 0.2876, 0.9178], ["O", 0.2803, 0.8151, 0.6268], ["O", 0.6037, 0.1232, 0.0378], ["N", 0.0619, 0.9907, 0.1488], ["N", 0.018, 0.2063, 0.993], ["O", 0.5882, 0.4124, 0.5506], ["Zr", 0.1585, 0.6776, 0.191], ["Al", 0.3854, 0.6586, 0.994], ["Zr", 0.7239, 0.0406, 0.4936], ["O", 0.8449, 0.1546, 0.1416], ["Zr", 0.1421, 0.9906, 0.3254], ["O", 0.6467, 0.9403, 0.342], ["Al", 0.4004, 0.0568, 0.2887], ["Al", 0.7919, 0.3175, 0.4161], ["Al", 0.1727, 0.2579, 0.3245], ["O", 0.7602, 0.551, 0.194], ["N", 0.0512, 0.7248, 0.0491], ["O", 0.3668, 0.4894, 0.5499], ["O", 0.2186, 0.3798, 0.7081], ["Al", 0.9125, 0.1238, 0.2886], ["O", 0.0022, 0.5183, 0.2013], ["N", 0.5211, 0.6625, 0.6975], ["O", 0.3594, 0.5044, 0.0131], ["Al", 0.5982, 0.8935, 0.1931], ["O", 0.9051, 0.9572, 0.9596], ["N", 0.0485, 0.5875, 0.4479], ["O", 0.7646, 0.7017, 0.4207], ["Zr", 0.1266, 0.7474, 0.4758], ["O", 0.4494, 0.9503, 0.1799], ["Al", 0.6373, 0.8, 0.4275], ["N", 0.2569, 0.5302, 0.241], ["O", 0.9027, 0.324, 0.2859], ["Al", 0.6403, 0.455, 0.2088], ["N", 0.0914, 0.8073, 0.3055], ["O", 0.6603, 0.3463, 0.3289], ["O", 0.954, 0.3089, 0.7708], ["Zr", 0.3293, 0.0562, 0.826], ["Al", 0.8775, 0.4366, 0.8236], ["Al", 0.3641, 0.3771, 0.6582], ["Al", 0.649, 0.7649, 0.6875], ["N", 0.3278, 0.7463, 0.1302], ["O", 0.3067, 0.7466, 0.8915], ["O", 0.8724, 0.0229, 0.6012], ["Zr", 0.972, 0.3451, 0.1161], ["O", 0.6639, 0.8448, 0.8218], ["Al", 0.2189, 0.7557, 0.7677], ["Zr", 0.1798, 0.1405, 0.0664], ["O", 0.8504, 0.4617, 0.4564], ["O", 0.7449, 0.6349, 0.6659], ["O", 0.9066, 0.4529, 0.9812], ["Zr", 0.4207, 0.6653, 0.2828], ["O", 0.6594, 0.8936, 0.0488], ["O", 0.4516, 0.4051, 0.7898], ["O", 0.7708, 0.1564, 0.3537], ["O", 0.4226, 0.0082, 0.6624], ["Zr", 0.614, 0.501, 0.6958], ["Al", 0.978, 0.4622, 0.3573], ["O", 0.4966, 0.1599, 0.824], ["O", 0.059, 0.1489, 0.3547], ["O", 0.7693, 0.1557, 0.8958], ["O", 0.9629, 0.5307, 0.7205], ["O", 0.9958, 0.0937, 0.7706], ["Zr", 0.2311, 0.4912, 0.4197], ["O", 0.5349, 0.6822, 0.9927], ["Al", 0.3613, 0.8908, 0.0441], ["O", 0.2006, 0.6205, 0.6938], ["Zr", 0.6599, 0.1987, 0.1884], ["N", 0.7197, 0.3906, 0.8072], ["O", 0.5003, 0.7298, 0.4469], ["Zr", 0.0303, 0.9507, 0.6604], ["O", 0.6046, 0.7449, 0.2483], ["O", 0.097, 0.3693, 0.4066], ["O", 0.6669, 0.0834, 0.701], ["Zr", 0.3903, 0.6714, 0.5792], ["N", 0.3235, 0.323, 0.3585], ["Zr", 0.2945, 0.3809, 0.9024], ["O", 0.5752, 0.1405, 0.5008], ["N", 0.4953, 0.5017, 0.258], ["Al", 0.2943, 0.9688, 0.5735], ["O", 0.9773, 0.7779, 0.5913], ["Zr", 0.8336, 0.1732, 0.7115], ["O", 0.7981, 0.2403, 0.5545], ["O", 0.2594, 0.1111, 0.2373], ["O", 0.5038, 0.1738, 0.2816], ["O", 0.3288, 0.9937, 0.416], ["O", 0.9105, 0.9735, 0.3339], ["Al", 0.0632, 0.2198, 0.8369], ["Al", 0.7499, 0.6835, 0.2687], ["Zr", 0.361, 0.4009, 0.1834], ["Al", 0.118, 0.4985, 0.7471], ["O", 0.2189, 0.2026, 0.8657], ["Al", 0.8881, 0.1053, 0.9968], ["O", 0.3296, 0.2721, 0.0455], ["N", 0.6361, 0.3484, 0.0863], ["Zr", 0.066, 0.8898, 0.9787], ["O", 0.4547, 0.9479, 0.9235], ["O", 0.2061, 0.0295, 0.6945], ["O", 0.8526, 0.7653, 0.1889], ["Zr", 0.9004, 0.6221, 0.0642], ["Al", 0.9591, 0.8724, 0.2259], ["O", 0.0918, 0.8435, 0.7977], ["N", 0.24, 0.9866, 0.9784], ["Zr", 0.8918, 0.6179, 0.5574], ["N", 0.2836, 0.6749, 0.4139], ["O", 0.1293, 0.944, 0.5075]]}, "structure_after_r2scan": {"lattice_angstrom": [[11.313, -0.208, -0.173], [-0.208, 11.4, 0.331], [-0.173, 0.331, 11.112]], "sites_fractional": [["O", 0.4194, 0.2479, 0.6065], ["O", 0.7808, 0.6672, 0.9451], ["O", 0.1416, 0.3051, 0.1785], ["Al", 0.5226, 0.1336, 0.6608], ["O", 0.1343, 0.4061, 0.8478], ["Zr", 0.6311, 0.9974, 0.9065], ["Al", 0.6506, 0.7412, 0.9547], ["O", 0.6641, 0.8635, 0.5613], ["Zr", 0.4986, 0.3024, 0.4338], ["Zr", 0.6275, 0.2871, 0.9136], ["O", 0.279, 0.8163, 0.6237], ["O", 0.6305, 0.064, 0.0942], ["N", 0.0425, 0.9978, 0.1295], ["N", 0.0278, 0.2142, 0.992], ["O", 0.5923, 0.413, 0.5434], ["Zr", 0.16, 0.6784, 0.2014], ["Al", 0.3766, 0.6611, 0.9938], ["Zr", 0.7126, 0.0385, 0.5112], ["O", 0.8626, 0.163, 0.152], ["Zr", 0.1425, 0.9948, 0.3262], ["O", 0.6494, 0.9515, 0.34], ["Al", 0.4022, 0.0534, 0.2897], ["Al", 0.7955, 0.3184, 0.425], ["Al", 0.1625, 0.2717, 0.3376], ["O", 0.7512, 0.5556, 0.1906], ["N", 0.0505, 0.7327, 0.0524], ["O", 0.382, 0.5026, 0.5529], ["O", 0.1981, 0.392, 0.6301], ["Al", 0.9142, 0.1192, 0.3041], ["O", 0.0049, 0.523, 0.2003], ["N", 0.5213, 0.6633, 0.7026], ["O", 0.3251, 0.5112, 0.0136], ["Al", 0.6029, 0.9165, 0.1821], ["O", 0.9072, 0.9769, 0.93], ["N", 0.0491, 0.5912, 0.4482], ["O", 0.7626, 0.7055, 0.4147], ["Zr", 0.1294, 0.7505, 0.4785], ["O", 0.445, 0.9471, 0.1893], ["Al", 0.6385, 0.8041, 0.4158], ["N", 0.2598, 0.5336, 0.253], ["O", 0.8983, 0.3326, 0.2889], ["Al", 0.6393, 0.4446, 0.2033], ["N", 0.1021, 0.8172, 0.3001], ["O", 0.6634, 0.339, 0.333], ["O", 0.9309, 0.3083, 0.7804], ["Zr", 0.3345, 0.0585, 0.8297], ["Al", 0.8724, 0.4408, 0.8223], ["Al", 0.3522, 0.3735, 0.645], ["Al", 0.6513, 0.7633, 0.689], ["N", 0.3303, 0.7426, 0.1305], ["O", 0.3002, 0.7453, 0.8849], ["O", 0.8683, 0.0154, 0.6112], ["Zr", 0.9728, 0.3401, 0.1182], ["O", 0.6582, 0.8414, 0.8215], ["Al", 0.2097, 0.7531, 0.7617], ["Zr", 0.1885, 0.1458, 0.0595], ["O", 0.8494, 0.4648, 0.4557], ["O", 0.7425, 0.6386, 0.6602], ["O", 0.9169, 0.4581, 0.9802], ["Zr", 0.4237, 0.6571, 0.284], ["O", 0.66, 0.8665, 0.0442], ["O", 0.4323, 0.4041, 0.7843], ["O", 0.7811, 0.1519, 0.3698], ["O", 0.4249, 0.0095, 0.671], ["Zr", 0.6069, 0.5064, 0.6854], ["Al", 0.9734, 0.469, 0.3564], ["O", 0.5064, 0.1596, 0.8309], ["O", 0.0624, 0.1502, 0.3562], ["O", 0.7476, 0.1602, 0.9001], ["O", 0.9574, 0.5282, 0.7101], ["O", 0.019, 0.1194, 0.7474], ["Zr", 0.2254, 0.4948, 0.4387], ["O", 0.5275, 0.6587, 0.992], ["Al", 0.36, 0.8955, 0.0577], ["O", 0.1942, 0.6214, 0.6869], ["Zr", 0.6657, 0.189, 0.2076], ["N", 0.7099, 0.4111, 0.8113], ["O", 0.503, 0.7276, 0.4439], ["Zr", 0.0336, 0.9627, 0.6577], ["O", 0.6041, 0.7583, 0.2484], ["O", 0.0883, 0.3765, 0.4076], ["O", 0.6667, 0.0698, 0.7044], ["Zr", 0.3922, 0.6808, 0.5797], ["N", 0.3167, 0.3215, 0.3736], ["Zr", 0.3034, 0.3819, 0.9065], ["O", 0.5719, 0.1434, 0.5063], ["N", 0.4963, 0.4913, 0.2533], ["Al", 0.2974, 0.9717, 0.5783], ["O", 0.9784, 0.7764, 0.5808], ["Zr", 0.8389, 0.161, 0.7254], ["O", 0.7962, 0.2379, 0.5686], ["O", 0.2624, 0.0955, 0.2255], ["O", 0.4993, 0.1766, 0.2825], ["O", 0.3293, 0.9967, 0.4212], ["O", 0.9268, 0.9678, 0.332], ["Al", 0.0697, 0.2477, 0.8321], ["Al", 0.7416, 0.6867, 0.2603], ["Zr", 0.3474, 0.4011, 0.1956], ["Al", 0.1097, 0.4894, 0.7078], ["O", 0.2307, 0.2049, 0.8626], ["Al", 0.9288, 0.0869, 0.0347], ["O", 0.3364, 0.2763, 0.0532], ["N", 0.6429, 0.3308, 0.0894], ["Zr", 0.0653, 0.8928, 0.9684], ["O", 0.4568, 0.9508, 0.9366], ["O", 0.2126, 0.0266, 0.6965], ["O", 0.857, 0.7625, 0.1865], ["Zr", 0.8986, 0.6224, 0.0651], ["Al", 0.9625, 0.8709, 0.2223], ["O", 0.0866, 0.8408, 0.79], ["N", 0.2387, 0.9865, 0.983], ["Zr", 0.885, 0.6248, 0.5487], ["N", 0.2812, 0.6795, 0.4111], ["O", 0.1304, 0.9487, 0.5076]]}, "run_times": ["r²SCAN and HSE06 on the channel in our DFT code, 2 runs (3 to 12 atoms): 10 to 58 s each on 16 vCPUs (AMD EPYC).", "melt, quench and vibrations of the glass with PET-MAD, 6 runs (114 atoms): 2,313 to 2,635 s each on 4 vCPUs (AMD EPYC).", "r²SCAN relaxation of the glass in our DFT code, 6 runs (114 atoms): 119 to 658 s each on 16 vCPUs (AMD EPYC).", "levels of the glass in our DFT code, once with HSE06 and twice with dielectric-dependent PBE0, 6 runs (114 atoms): 182 to 425 s each on 16 vCPUs (AMD EPYC, Intel Xeon).", "melt and quench of the film with PET-MAD, 16 runs (146 atoms): 2,467 to 2,744 s each on 4 vCPUs (AMD EPYC).", "relaxation of the sheet on the film with PET-MAD and D3, 16 runs (182 atoms): 464 to 958 s each on 4 vCPUs (AMD EPYC).", "r²SCAN+rVV10 relaxation of the stack in our DFT code, 16 runs (182 atoms): 94 to 191 s each on 16 vCPUs (AMD EPYC, Intel Xeon)."]}